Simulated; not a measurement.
{"formula": "TiRuRhZn", "space_group": "F-43m", "property": "plasma frequency and Fermi velocity", "method": {"name": "r²SCAN", "program": "The DFT code and BoltzTraP2 26.3.1", "known_error": "In our tests on 28 metals, its plasma frequencies missed the measured ones by 13% in the median and were mostly too high, most of all in the magnets Fe and FeSn, at 1.7 and 2.6 times the measured."}, "notes": ["BoltzTraP2 interpolated the bands from 120 irreducible k-points. The sums over the Fermi surface are at 300 K, without spin–orbit coupling. The plasma frequency is Drude's, unscreened. All electrons are taken to have one mean free path λ, which isn't calculated. Correlations that make electrons heavier are left out."], "structure": {"cell": {"a": 6.051}, "sites": [["Ti", "4a", 0, 0, 0], ["Ru", "4c", 0.25, 0.25, 0.25], ["Rh", "4d", 0.75, 0.75, 0.75], ["Zn", "4b", 0.5, 0.5, 0.5]], "relaxed_in": "r²SCAN", "starting_structure": "a calculated one from the Alexandria database"}, "values": {"plasma_frequency_eV": 4.87, "rms_fermi_velocity_1e5_m_per_s": 4.24, "resistivity_times_mean_free_path_1e-16_ohm_m2": 9.63}, "ground_state": {"method": "r²SCAN", "program": "dft", "energy_above_hull_meV_per_atom": 52, "magnetic_order": "none"}, "notes_on_the_results": {"notes": ["On their own k-mesh, these sums have 0.70 states per eV and atom at the Fermi level."]}, "run_times": {"this_property": ["r²SCAN single point with band energies, 3 runs (4 atoms, 9×9×9 k-mesh): from 10 s (bands at 56 k-points) to 21 s (bands at 320 k-points) on 4 vCPUs (Intel Xeon), summing to 43 s.", "BoltzTraP2, band interpolation and Boltzmann transport, 2 runs (4 atoms, 3 bands): 7 s (56 irreducible k-points) and 7 s (120 irreducible k-points) on 4 vCPUs (Intel Xeon).", "Together these used 3.8 vCPU-minutes."]}}